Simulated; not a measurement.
{"formula": "MoNiPt2", "space_group": "I4/mmm", "property": "plasma frequency and Fermi velocity", "method": {"name": "r²SCAN", "program": "The DFT code and BoltzTraP2 26.3.1", "known_error": "In our tests on 28 metals, its plasma frequencies missed the measured ones by 13% in the median and were mostly too high, most of all in the magnets Fe and FeSn, at 1.7 and 2.6 times the measured."}, "notes": ["BoltzTraP2 interpolated the bands from 301 irreducible k-points. The sums over the Fermi surface are at 300 K, without spin–orbit coupling. The plasma frequency is Drude's, unscreened. All electrons are taken to have one mean free path λ, which isn't calculated. Correlations that make electrons heavier are left out.", "These are the figures of the magnetic order that is given, and can change much with that order."], "caution": "The crystal's structure or ground state is in some doubt; see the notes after the results.", "structure": {"cell": {"a": 3.798, "c": 7.789}, "sites": [["Mo", "2a", 0, 0, 0], ["Ni", "2b", 0, 0, 0.5], ["Pt", "4d", 0, 0.5, 0.25]], "relaxed_in": "r²SCAN", "starting_structure": "a calculated one from the Alexandria database"}, "values": {"plasma_frequency_eV": 4.76, "rms_fermi_velocity_1e5_m_per_s": 4.24, "resistivity_times_mean_free_path_1e-16_ohm_m2": 9.84, "lowest_plasma_frequency_eV": 3.75, "highest_plasma_frequency_eV": 5.19, "resistivity_times_mean_free_path_along_best_axis_1e-16_ohm_m2": 8.61, "resistivity_times_mean_free_path_along_worst_axis_1e-16_ohm_m2": 13.8, "spin_polarisation_of_current_percent": 6}, "ground_state": {"method": "r²SCAN", "program": "dft", "energy_above_hull_meV_per_atom": 35, "magnetic_order": "ferromagnetic"}, "notes_on_the_results": {"notes": ["The plasma frequency is 5.19 eV in the ab plane and 3.75 along c, with a root mean square of 4.76.", "The resistivity times λ is 8.61 × 10⁻¹⁶ Ω m² in the ab plane and 13.8 along c, with a harmonic mean of 9.84.", "The mean plasma frequency is 3.46 eV for the majority spin and 3.27 eV for the minority spin, which add in squares. In these sums the two spins have 0.37 and 0.31 states per eV and atom, with root-mean-square velocities of 4.19 and 4.29 × 10⁵ m/s. With one relaxation time, the current's spin polarisation is 6%, in favour of the majority spin.", "The remaining notes are on the crystal's structure and ground state.", "DFT often gives a metal weak moments that the real one lacks, so this one's may not be real."]}, "run_times": {"this_property": ["r²SCAN single point with band energies, 3 runs (4 atoms, 3,888 k-points, spin-polarised): from 8 s (bands at 163 k-points) to 11 s (bands at 301 k-points) on 16 vCPUs (AMD EPYC), summing to 28 s.", "BoltzTraP2, band interpolation and Boltzmann transport, 2 runs (4 atoms, 10 bands): 11 s (163 irreducible k-points) and 11 s (301 irreducible k-points) on 4 vCPUs (Intel Xeon).", "Together these used 8.9 vCPU-minutes."]}}